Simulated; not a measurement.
{"formula": "CdSnP2", "space_group": "I-42d", "property": "point defect", "of": {"defect": "In on Cd's site"}, "method": {"name": "HSE06 supercell at one k-point, with the atoms held where r²SCAN+rVV10 left them after a search in PBEsol, and corrected for its size", "program": "VASP 6.6.1, with our DFT code for the band gap and the permittivities, and pydefect 0.10.1 for the correction", "known_error": "Twenty donors' levels were 0.13 eV from measured ones on average, but the eight deeper than 0.1 eV were 0.3 off and the worst 1.2."}, "notes": ["Charges from +1 to −1 were calculated, in a supercell of 48 atoms whose images lie 11.0 Å apart. There, at one mean-value k-point, away from Γ, VASP relaxed seven defect structures with PBEsol, and then, with r²SCAN+rVV10, the best at each charge that the defect held. A relaxation stops, often at its first step in the second functional, once it is predicted to gain under 4 meV more in the first or 8 meV in the second, and that gain is counted. One that runs out of steps may have up to 50 meV left. The size correction (after Kumagai and Oba) uses a static permittivity of 13.2 to 13.4 by axis.", "A DX centre isn't ruled out, since the search has missed that deep state of charge −1 in other such donors. Only the nearest neighbours are listed, so longer bonds may be left out.", "A shallow level's depth isn't the hybrid's own, since the model takes its mass and permittivity from the study in r²SCAN."], "caution": "The crystal's structure or ground state is in some doubt; see the notes after the results.", "values": {"host_band_gap_eV": 1.2, "stable_charges": [1, 0], "further_charges_may_be_stable": true, "transition_levels": [{"charges": "+1/0", "above_valence_band_eV": 1.2, "below_conduction_band_eV": 0.0, "kind": "shallow donor"}]}, "structure": {"cell": {"a": 5.91, "c": 11.553}, "sites": [["Cd", "4a", 0, 0, 0], ["Sn", "4b", 0, 0, 0.5], ["P", "8d", 0.2571, 0.25, 0.125]], "relaxed_in": "r²SCAN+rVV10", "starting_structure": "a calculated one from the Materials Project"}, "ground_state": {"method": "r²SCAN+rVV10", "program": "our DFT code", "energy_above_hull_meV_per_atom": 0, "magnetic_order": "none"}, "notes_on_the_results": {"notes": ["VASP then ran HSE06 on two of the defect's structures and on the perfect cell, with the atoms held. Those are the states that were stable in r²SCAN or might become so, and the hybrid hasn't tested any other charge. The valence-band top is the perfect cell's highest level, moved by r²SCAN's step from its k-point to the true top, and the gap of 1.2 eV is HSE06's by our DFT code. These values leave out spin–orbit coupling, which hardly changes the ground state's gap.", "As the Fermi level rises through the gap, the defect's charge goes from +1 to 0. (+1/0) is shallow: no deeper state of its electron was found, and a hydrogen-like model with a calculated band mass of 0.097 free-electron masses binds it by under 0.01 eV. No negative state was found to be stable in the gap.", "Counting from the valence-band top, the study from r²SCAN+rVV10's energies, in the same gap, has (+1/0) shallow, under 0.01 eV from the conduction-band bottom by a hydrogen-like model.", "At a charge of +1, it has 4 P at 2.56 Å, where Cd had 4 P at 2.56 Å.", "The remaining notes are on the crystal's structure and ground state.", "At its size, the gap in r²SCAN+rVV10 is typically 20 to 40% too narrow, by our tests, and can be under half the real one."]}, "run_times": {"this_property": ["Our DFT code, r²SCAN single point, 2 runs (8 atoms): 8 s (75 k-points) and 13 s (200 k-points) on 4 vCPUs (AMD EPYC).", "Our DFT code, r²SCAN single point with band energies, 3 runs (8 atoms): from 8 s (5×5×5 k-mesh, bands at 4 k-points) to 20 s (147 k-points, bands at 70 k-points) on 4 vCPUs (AMD EPYC), summing to 37 s.", "Our DFT code, HSE06 single point (8 atoms, 75 k-points): 27 s on 16 vCPUs (AMD EPYC).", "Our DFT code, r²SCAN DFPT Γ-point phonons, permittivity and Born charges with their ground state (8 atoms, 147 k-points, 147-point k-mesh for the density and further k-points of its own for the field's response): 46 s on 16 vCPUs (AMD EPYC).", "pydefect, finite-size charge corrections, 8 runs: 2 s each on 4 vCPUs (AMD EPYC), summing to 16 s.", "Its runs, timed or not, include those on the perfect crystal, and the semilocal search for the defect's structures."]}}